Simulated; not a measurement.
{"formula": "Hf3Al3C", "space_group": "Fd-3m", "property": "optical response and colour of a metal", "method": {"name": "r²SCAN", "program": "dft", "known_error": "In our tests on 21 metals, its reflectance near 633 nm missed the measured one by 4 percentage points in the median, but by 19 to 28 in copper, TiN and AuAl₂, and in an earlier test by 38 in VN."}, "notes": ["The spectrum is that of independent particles, without local fields or spin–orbit coupling. The free electrons' damping isn't calculated, but taken as 0.1 eV. The transitions between bands are smeared by 0.1 eV, and their lifetimes, which would smooth peaks and dips, are left out.", "A reflectance is a flat surface's at normal incidence, and the colour is that of its mirror reflection in daylight. They and ε are means over polarisations. The film is free-standing and has that mean ε, and the sunlight is AM1.5G. The sphere is far smaller than the wavelength, and a value for a range is a mean over photon energy. The dip is the lowest clear local minimum from 390 to 750 nm, and its place is only rough.", "The lowest plasmon is taken as the first energy at which ε₁ rises through zero with an ε₂ under 2, or under 5 if that zero is sharp. The strongest peak of energy loss can lie far higher. Over 8 eV ε₁ often grazes zero, so the plasmon can be many eV wide, and another zero could have counted. Its energy hasn't been tested against measurement."], "values": {"unscreened_plasma_energy_of_free_electrons_eV": 2.38, "lowest_plasmon_eV": 16.71, "interband_onset_eV": null, "reflectance_percent": {"450 nm": 50, "550 nm": 48, "633 nm": 45, "650 nm": 45}, "permittivity_at_633_nm": {"ε1": 5.4, "ε2": 15}, "dip_in_reflectance": {"wavelength_nm": 630, "reflectance_percent": 45}, "interband_ε2": {"0.5 eV": 85, "0.75 eV": 46, "1 eV": 33, "1.25 eV": 29, "1.5 eV": 21, "2 eV": 15, "3 eV": 17, "5 eV": 9.9}, "colour_CIELAB": {"L*": 74, "a*": -1, "b*": -3, "C*": 3}, "sunlight_absorbed_by_an_opaque_piece_percent": 45, "daylight_through_a_10_nm_film_percent": 26, "absorption_of_a_small_sphere_in_water_um2_per_um3": {"400 to 700 nm": 12, "700 to 1350 nm": 6.3}, "mean_interband_ε2_from_800_to_2500_nm": 39}, "structure": {"origin_choice": 2, "cell": {"a": 12.241}, "sites": [["Hf", "48f", 0.4406, 0.125, 0.125], ["Al", "16c", 0, 0, 0], ["Al", "32e", 0.2105, 0.2105, 0.2105], ["C", "16d", 0.5, 0.5, 0.5]], "relaxed_in": "r²SCAN", "starting_structure": "a calculated one from the Alexandria database"}, "ground_state": {"method": "r²SCAN", "program": "dft", "energy_above_hull_meV_per_atom": 84, "magnetic_order": "none"}, "notes_on_the_results": {"notes": ["The mean ε₁ first rises through zero at 1.68 eV, but with an ε₂ of 16 that is too damped to count as a plasmon. The lowest zero that is sharp, or has little loss, is the plasmon at 16.71 eV.", "Up to 8 eV, the mean ε₂ of the transitions between bands has a local peak of 20 at 2.7 eV. It is already over 1 at 0.3 eV, the lowest energy that is looked at, so no onset is given. A clear window, in which it stays under 1 just above the plasmon, is looked for only where the plasmon lies under 5 eV.", "The absorption of a small sphere of it in water has no strong, clear peak between 0.5 and 5 eV, but rises to 54 μm² per μm³ by 5 eV. The sphere's plasmon needs ε₁ near −3.5 and a small ε₂."]}, "run_times": {"this_property": ["r²SCAN single point with independent-particle optics (28 atoms, 5×5×5 k-mesh, 379 bands, k·p interpolation between the k-points): 1.8 min on 4 vCPUs (AMD EPYC)."]}}